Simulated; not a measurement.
{"formula": "Ni2PtSe4", "space_group": "P-1", "property": "optical response and colour of a metal", "method": {"name": "r²SCAN", "program": "dft", "known_error": "In our tests on 21 metals, its reflectance near 633 nm missed the measured one by 4 percentage points in the median, but by 19 to 28 in copper, TiN and AuAl₂, and in an earlier test by 38 in VN."}, "notes": ["The spectrum is that of independent particles, without local fields or spin–orbit coupling. The free electrons' damping isn't calculated, but taken as 0.1 eV. The transitions between bands are smeared by 0.1 eV, and their lifetimes, which would smooth peaks and dips, are left out.", "A reflectance is a flat surface's at normal incidence, and the colour is that of its mirror reflection in daylight. They and ε are means over polarisations. The film is free-standing and has that mean ε, and the sunlight is AM1.5G. The sphere is far smaller than the wavelength, and a value for a range is a mean over photon energy.", "The lowest plasmon is taken as the first energy at which ε₁ rises through zero with an ε₂ under 2, or under 5 if that zero is sharp. The strongest peak of energy loss can lie far higher. Over 8 eV ε₁ often grazes zero, so the plasmon can be many eV wide, and another zero could have counted. Its energy hasn't been tested against measurement."], "values": {"unscreened_plasma_energy_of_free_electrons_eV": 3.28, "least_unscreened_plasma_energy_over_polarisations_eV": 2.78, "polarisation_of_plasmon_and_onset": "in the direction in which the crystal conducts best", "lowest_plasmon_eV": 20.68, "interband_onset_eV": null, "reflectance_percent": {"450 nm": 48, "550 nm": 52, "633 nm": 53, "650 nm": 54}, "permittivity_at_633_nm": {"ε1": -1.4, "ε2": 17}, "interband_ε2": {"0.5 eV": 41, "0.75 eV": 38, "1 eV": 31, "1.25 eV": 25, "1.5 eV": 22, "2 eV": 17, "3 eV": 8.7, "5 eV": 6.4}, "plasmonic_quality_−ε1/ε2_at_633_nm": 0.08, "colour_CIELAB": {"L*": 77, "a*": -1, "b*": 5, "C*": 5}, "sunlight_absorbed_by_an_opaque_piece_percent": 45, "daylight_through_a_10_nm_film_percent": 28, "width_of_hyperbolic_range_eV": 0.0, "absorption_of_a_small_sphere_in_water_um2_per_um3": {"400 to 700 nm": 21, "700 to 1350 nm": 5.8}, "mean_interband_ε2_from_800_to_2500_nm": 31}, "structure": {"cell": {"a": 3.886, "b": 5.946, "c": 6.145, "alpha": 66.83, "beta": 79.27, "gamma": 84.61}, "sites": [["Ni", "2i", 0.3672, 0.3221, 0.4438], ["Pt", "1a", 0, 0, 0], ["Se", "2i", 0.0915, 0.456, 0.747], ["Se", "2i", 0.4224, 0.0354, 0.2581]], "relaxed_in": "r²SCAN", "starting_structure": "a calculated one from the Alexandria database"}, "ground_state": {"method": "r²SCAN", "program": "dft", "energy_above_hull_meV_per_atom": 72, "magnetic_order": "none"}, "notes_on_the_results": {"notes": ["The free electrons' plasma energy is 3.28 eV (3.8 at 30° from c, 3.1 at 29° from a and 2.8 at 59° from b). The plasmon is given for light polarised in the direction in which the crystal conducts best. That polarisation's ε₁ first rises through zero at 3.19 eV, but with an ε₂ of 7.9 that is too damped to count as a plasmon. The lowest zero that is sharp, or has little loss, is the plasmon at 20.68 eV.", "For light polarised in the direction in which the crystal conducts best, the ε₂ of the transitions between bands is already over 1 at 0.3 eV, the lowest energy that is looked at, so no onset is given. A clear window, in which it stays under 1 just above the plasmon, is looked for only where the plasmon lies under 5 eV.", "At 633 nm, by axis, ε is −4.5 + 15i at 43° from c, −2.9 + 21i at 43° from b and 3.1 + 16i at 48° from a. Depending on the polarisation, the reflectance runs from 47 to 57%, a contrast of 10 points.", "The absorption of a small sphere of it in water has no strong, clear peak between 0.5 and 5 eV, but rises to 62 μm² per μm³ by 5 eV. The sphere's plasmon needs ε₁ near −3.5 and a small ε₂.", "From 3.56 eV to 6.73 eV, ε₁ is negative for one polarisation and positive for another, and that is the widest of several such stretches. But to count as hyperbolic it has to be larger in size than ε₂ in both, and no such range is 0.05 eV wide. Within that stretch it comes nearest at 5.20 eV, where ε is −2.0 + 6.0i at 17° from c and 1.9 + 5.4i nearly perpendicular to the bc plane."]}, "run_times": {"this_property": ["r²SCAN single point with independent-particle optics (7 atoms, 504 k-points, 113 bands, k·p interpolation between the k-points): 62 s on 16 vCPUs (AMD EPYC)."]}}